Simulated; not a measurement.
{"formula": "Be2PN3", "space_group": "Cmc2_1", "property": "surface energy and band edges", "of": {"face": "(0 1 0)", "termination": "Be2PN3, with Be2PN3 at 0.82 Å beneath it as cut"}, "method": {"name": "r²SCAN on a slab, with HSE06 for the band edges that are marked so", "program": "dft", "known_error": "In our tests on ten faces, ionisation energies were on average 0.4 eV off in HSE06 and 0.8 in r²SCAN, and up to 1.1 and 1.7 too low (MgO), and seven faces' affinities 0.3 and 0.4 eV off on average, and up to 0.9 and 1.2; the surface energy is untested."}, "notes": ["The band edges are the crystal's own, and leave out the face's states in the gap.", "The cut breaks 10.4 Be–N (1.72 Å) and 5.2 P–N (1.69 Å) bonds per nm², for the two new faces together.", "The slab is bare and stoichiometric. A learned potential (PET-OMat) chose its cut and starting positions, from which r²SCAN relaxed it, with its middle held. A reconstruction may have been missed.", "The remaining notes are on the crystal's structure and ground state.", "The gap in r²SCAN is typically 20 to 30% too narrow, by our tests."], "caution": "Some of these results are doubtful; see the notes after them.", "structure": {"cell": {"a": 8.428, "b": 4.873, "c": 4.564}, "sites": [["Be", "8b", 0.1714, 0.1613, 0], ["P", "4a", 0, 0.3236, 0.484], ["N", "4a", 0, 0.3509, 0.8554], ["N", "8b", 0.16, 0.1733, 0.3794]], "relaxed_in": "r²SCAN", "starting_structure": "a calculated one, made by putting other elements into a structure from the Materials Project or the Crystallography Open Database and relaxing it with the learned potential PET-OMat", "slab": {"atoms": 96, "thickness_A": 19.5, "surface_cell": {"a": 4.56, "b": 8.43, "gamma": 90.0}}}, "values": {"surface_energy_J_per_m2": 1.95, "ionisation_energy_eV": 6.81, "electron_affinity_eV": 1.28, "ionisation_energy_hse06_eV": 7.39, "electron_affinity_hse06_eV": 1.06, "gap_at_face_eV": 3.4, "filled_surface_states_above_valence_top_eV": 0.35, "empty_surface_states_below_conduction_bottom_eV": 1.77, "tensile_surface_stress_averaged_over_directions_N_per_m": -0.9, "outer_atoms_move_out_from_slab_middle_A": {"P": -0.25, "N": -0.05, "Be": -0.26}}, "ground_state": {"method": "r²SCAN", "program": "dft", "energy_above_hull_meV_per_atom": 0, "magnetic_order": "none"}, "notes_on_the_results": {"notes": ["The face's states suggest that broken P–N bonds are left dangling, and a face that rebonds can have a far lower energy and other band edges."]}, "run_times": {"this_property": ["The learned potential PET-OMat, first guess at the structure, which DFT may not use (12 atoms): 9 s on 4 vCPUs (AMD EPYC).", "The learned potential PET-OMat, screening and relaxations of candidate slabs, 3 runs (at most 128 atoms): from 94 s (1 face) to 5.8 min (12 faces) on 16 vCPUs, summing to 9.2 min.", "r²SCAN relaxation in a fixed cell, 6 runs (cell with vacuum): from 12 s (36 atoms, 16 k-points, 4 steps) to 48 s (96 atoms, 8 k-points, 5 steps) on 16 vCPUs (AMD EPYC), summing to 2.2 min.", "r²SCAN single point, 7 runs: from 14 s (12 atoms, 150 k-points) to 48 s (36 atoms, 25 k-points, cell with vacuum) on 4 vCPUs, summing to 2.5 min.", "r²SCAN single point, 5 runs (cell with vacuum): from 12 s (36 atoms, 25 k-points) to 52 s (96 atoms, 15 k-points) on 16 vCPUs (AMD EPYC), summing to 1.9 min.", "r²SCAN single point with band energies, 3 runs (cell with vacuum): from 29 s (60 atoms, 25 k-points, bands at 28 k-points) to 65 s (96 atoms, 15 k-points, bands at 22 k-points) on 16 vCPUs (AMD EPYC), summing to 2.2 min.", "r²SCAN single point with band energies, 2 runs (12 atoms, bands at 1 k-point): 10 s (64 k-points) and 10 s (105 k-points) on 4 vCPUs (Intel Xeon).", "HSE06 single point with band energies (12 atoms, 64 k-points, bands at 4 k-points): 8 s on 16 vCPUs (AMD EPYC).", "HSE06 single point, 3 runs (cell with vacuum): from 55 s (36 atoms, 9 k-points) to 2.7 min (60 atoms, 6 k-points) on 16 vCPUs (AMD EPYC), summing to 4.6 min.", "Together these used 5.6 vCPU-hours.", "These runs were for 3 cuts of its faces together."]}}